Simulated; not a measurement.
{"formula": "V4O7F5", "space_group": "P1", "property": "refractive index and optical absorption", "method": {"name": "r²SCAN+U by independent particles, moved to HSE06's gap, without excitons, local fields, phonons or spin–orbit coupling", "program": "dft", "known_error": "We have no test on magnets, and in our tests on 54 other crystals with direct gaps over 1.2 eV, it missed the refractive index measured below the gap by 3% on average."}, "notes": ["The onsets share the error of HSE06's gap. In our tests on seven magnetic oxides of Ti or V, HSE06's gap was 0.9 to 2.2 eV wider than the measured one.", "The remaining notes are on the crystal's structure and ground state.", "r²SCAN+U can choose the wrong magnetic order, or give one to a crystal that really has none.", "A U can give moments to a compound with one d electron that really has none, as it does the metal SrVO₃, and VO₂, whose ions really pair."], "caution": "Some of these results are doubtful; see the notes after them.", "values": {"refractive_index_at_long_wavelengths": 2.11, "electronic_permittivity": 4.46, "refractive_index_at_589_nm": 2.22, "refractive_index_at_589_nm_by_polarisation": {"at 35° from a": 1.95, "at 21° from b": 2.22, "at 14° from c": 2.45}, "birefringence_at_long_wavelengths": 0.417, "birefringence_at_589_nm": 0.501, "abbe_number": 12, "onset_of_direct_absorption_at_1_per_μm_eV": 2.9, "onset_above_band_gap_eV": 0.07, "onset_of_direct_absorption_at_10_per_μm_eV": 3.23, "direct_absorption_at_589_nm_per_μm": 0, "efficiency_of_an_ideal_solar_cell_0.5_μm_thick_by_direct_absorption_percent": 5.2}, "structure": {"cell": {"a": 5.091, "b": 5.256, "c": 8.729, "alpha": 73.72, "beta": 89.47, "gamma": 61.03}, "sites": [["V", "1a", 0, 0, 0], ["V", "1a", 0.1952, 0.4976, 0.7478], ["V", "1a", 0.5177, 0.9959, 0.5021], ["V", "1a", 0.771, 0.4743, 0.2517], ["O", "1a", 0.047, 0.6886, 0.873], ["O", "1a", 0.0916, 0.1857, 0.8403], ["O", "1a", 0.4696, 0.18, 0.6319], ["O", "1a", 0.5851, 0.1933, 0.3425], ["O", "1a", 0.9164, 0.6867, 0.1732], ["O", "1a", 0.9252, 0.6857, 0.5861], ["O", "1a", 0.9575, 0.1927, 0.1254], ["F", "1a", 0.0856, 0.1818, 0.4356], ["F", "1a", 0.4104, 0.6896, 0.0861], ["F", "1a", 0.4362, 0.6675, 0.6795], ["F", "1a", 0.5273, 0.6989, 0.3853], ["F", "1a", 0.5924, 0.1772, 0.9278]], "relaxed_in": "r²SCAN+U (U = 1 eV on V)", "starting_structure": "a calculated one from the Materials Project"}, "ground_state": {"method": "r²SCAN+U", "program": "dft", "energy_above_hull_meV_per_atom": 17, "magnetic_order": "antiferromagnetic"}, "notes_on_the_results": {"notes": ["Every transition is moved up by 1.42 eV, which makes the least direct gap 2.83 eV, as in HSE06. That is also its band gap.", "The transition across r²SCAN+U's least direct gap is forbidden or nearly so: its Kane energy 2|p|²/m is under 0.01 eV. No transition at that point up to 3.0 eV higher has a mean Kane energy of 1 eV.", "Some polarisation reaches 1 per μm at 2.87 eV, and at 3.98 eV all of them do, a spread of 1.11 eV. The first polarisation lies at 24° from c and the last at 37° from a, 82° apart. In between, the strongest absorption falls back to 0.92 per μm, at 3.09 eV.", "Up to 10 eV, the mean ε₂, smoothed by 0.1 eV, has peaks of 2.2 at 3.3 eV and 7.9 at 5.8 eV.", "Sunlight (AM1.5G) offers 2.9 mA/cm² above the band gap of 2.83 eV, of which a film 500 nm thick on a mirror, with no reflection at its front, absorbs 2.2. With only the radiative loss of a perfect absorber with that gap, a film's efficiency would be 5.2%. That is as uncertain as the absorption near the edge.", "The shift exceeds the gap that it corrects, so the strength of the absorption near the edge is uncertain. Where that absorption is strong, the index is uncertain too, even at long wavelengths. In a magnet one shift for all transitions is crude, and those within an ion's own shell, which colour many such crystals, are missing.", "The remaining notes are on the crystal's structure and ground state.", "Another structure of this formula, one from the Materials Project in space group P1 too but with its atoms arranged differently, lies 6 meV per atom below the crystal."]}, "run_times": {"this_property": ["HSE06 single point with band energies (32 atoms, 16 k-points, bands at 4 k-points, spin-polarised): 51 s on 16 vCPUs (AMD EPYC).", "r²SCAN+U single point with independent-particle optics (32 atoms, 112 k-points, 257 bands, k·p interpolation between the k-points, spin-polarised): 5.1 min on 16 vCPUs (AMD EPYC).", "r²SCAN+U single point with independent-particle optics (32 atoms, 112 k-points, 1 k-point for the optics, 80 empty bands, spin-polarised): 2.5 min on 16 vCPUs (AMD EPYC).", "Together these used 2.2 vCPU-hours."]}}